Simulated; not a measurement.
{"formula": "HoPdAs", "space_group": "Pnma", "property": "orbital make-up of the electronic states", "method": {"name": "r²SCAN, with Löwdin's projections of the states", "program": "our DFT code", "known_error": "In our tests on 61 crystals, our DFT code and VASP agreed within 0.05 eV on a centre and 1 point on a share nine times in ten, but another choice of orbitals often changes a share by 10 to 60% of itself, and typically moves a centre by 0.1 eV, or by 0.3 for an early metal's d and 0.7 for a metal's p."}, "notes": ["Our DFT code projects the states on free atoms' orbitals, made orthogonal by Löwdin's method, and our own script averages over energy, so counts and shares are approximate.", "A shell's centre is the mean energy of the middle 80% of its filled states, over all its element's atoms, and its marks are the means around their 10% and 90% points. Its count includes its share of the bonds, so a formally empty shell has one too.", "Energies are from the Fermi level, and states are counted down to −12 eV, or −17 for Ho 5d, As 4s and As 4p. A shell may have gaps between its marks, so its centre is a mean and needn't be a level. Weight in a distant band can pull a mark far out, and the centre too.", "Densities of states are of both spins, and are converged to about 5%, except beside narrow peaks and in dips. Those at the Fermi level are averaged over about 0.1 eV, so beside a steep edge they take in its tail.", "The rest of the states lies in shells that aren't named, such as most elements' outer s, or in no orbital, as between the atoms. Most metals' empty p shells aren't projected on, so their neighbours' counts and shares take in part of that weight.", "The d shell of Ho is wide enough to take in part of the neighbours' states, so its weight in the filled states and at the Fermi level can be too high.", "The remaining notes are on the crystal's structure and ground state.", "Ho is calculated as trivalent, with its 4f electrons held in the core, so their moment and levels are left out. Its PAW file is pslibrary's, regenerated with an added f projector that was set by agreement with VASP."], "caution": "The crystal's structure or ground state is in some doubt; see the notes after the results.", "values": {"filled_shells": {"Ho 5d": {"electrons_per_atom": 2.1, "centre_eV": null, "lower_mark_eV": null, "upper_mark_eV": -1.1}, "Pd 4d": {"electrons_per_atom": 9.3, "centre_eV": -3.57, "lower_mark_eV": -5.2, "upper_mark_eV": -1.8}, "As 4s": {"electrons_per_atom": 1.5, "centre_eV": -12.01, "lower_mark_eV": -12.4, "upper_mark_eV": -8.7}, "As 4p": {"electrons_per_atom": 3.8, "centre_eV": -3.97, "lower_mark_eV": -6.0, "upper_mark_eV": -1.3}}, "states_at_the_fermi_level_per_eV_per_atom": 0.014, "mean_states_per_eV_per_atom_in_ranges_from_the_fermi_level": {"−1.5 to 0 eV": 0.37, "−0.3 to 0 eV": 0.02, "0 to 0.3 eV": 0.076, "0 to 1.5 eV": 0.4}, "shares_at_the_fermi_level_percent": {"Ho 5d": 69, "Pd 4d": 14, "As 4p": 10, "As 4s": 1, "the rest": 7}, "states_at_the_fermi_level_per_eV_per_atom_of_its_element": {"Ho 5d": 0.03, "Pd 4d": 0.006, "As 4s": 0.0, "As 4p": 0.005}}, "structure": {"cell": {"a": 7.023, "b": 4.091, "c": 7.889}, "sites": [["Ho", "4c", 0.0325, 0.25, 0.1928], ["Pd", "4c", 0.1417, 0.25, 0.5632], ["As", "4c", 0.2456, 0.25, 0.8799]], "relaxed_in": "r²SCAN", "starting_structure": "a calculated one from the Materials Project"}, "ground_state": {"method": "r²SCAN", "program": "our DFT code", "energy_above_hull_meV_per_atom": 0, "magnetic_order_without_4f_moments": "none"}, "notes_on_the_results": {"notes": ["Part of Ho 5d lies far down, among the s bands, which pull its lower mark down to −9.1 eV, and can pull its centre too, which comes out at −3.38 eV, so neither is given as a value.", "Within 1.5 eV of the Fermi level the density of states, per eV and atom and averaged over about 0.1 eV, is highest (0.91) at −1.25 eV. Within 1.5 eV of the Fermi level it is lowest (0.009) at −0.05 eV.", "The remaining notes are on the crystal's structure and ground state.", "Learned potentials relaxed some other structures of this formula and put them higher, and DFT didn't calculate them, so one may still be lower.", "The ground state's bands, in r²SCAN, touch or overlap only slightly, and that functional can close a real gap."]}, "run_times": {"this_property": ["Our DFT code, r²SCAN single point with density of states (12 atoms, 225 k-points, 1,440-point k-mesh for the density of states): 42 s on 16 vCPUs (AMD EPYC)."]}}